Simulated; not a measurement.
{"guest": "O", "face": "Ir(100)", "about": "O on the face and between the atoms under it. That bears on whether it gathers at the face of a growing film of Ir, or is buried in it. The real clean face rebuilds into a denser layer, for which this cell has no room.", "coverage": "1 O atom in the cell, or 1.7 on each nm²", "method": "Plane-wave PAW DFT in VASP 6.6.1, with its usual datasets at 450 eV. rev-vdW-DF2 made the structures, from the proposals of the learned potential PET-MAD. RPBE, BEEF-vdW and r²SCAN+rVV10 are single points on those, with all lengths scaled to each one's own lattice. The face is an ideal one, in a small cell with no other defect, and energies are electronic unless they say otherwise. The slab is Ir48, 9.6 Å thick with its lowest 16 atoms held, in a cell of 0.60 nm² by 23.2 Å. Its k-mesh is 3×3 for structures and 5×5 for energies, which are extrapolated from a Gaussian smearing of 0.2 eV, and have a dipole correction. The slab's runs have no spin, and each state was tested for a magnet from one start in rev-vdW-DF2. Against rev-vdW-DF2's, lengths are +0.7% in RPBE, +0.6% in BEEF-vdW, -0.4% in r²SCAN+rVV10. A depth is measured from the surface that a ball of radius 4 Å traces as it rolls over the film's nuclei. An atom is on the face where that is negative, shallow down to 2.15 Å, and deep from there to 4.3 Å.", "search": "PET-MAD relaxed 64 starts of the atom, on the face and under it, and found 9 minima that leave the other atoms on their sites. DFT relaxed the lowest few of each zone. A zone's state is the lowest that ended there. Any structure in which whole planes of the film had slid was set aside, even if lower, since these values are for the unfaulted film. PET-MAD then tried 96 bands between near minima, and 48 pushes of the atom. A top is the highest saddle that DFT converged on the lowest route that was found between two states, and was followed down on both sides. A route may begin at any site on the face whose depth is less than −0.8 Å, since moves along the face are taken to be easier. A lower state or route may exist, and a hop this near the face needn't have the bulk's barrier. Last, as a test, each buried state with a film atom over 0.6 Å off its clean site was shaken at random, by about 0.08 Å an atom, and relaxed again. One such shake can miss an unstable state.", "known_errors": ["Our check against measurements, mostly quoted ones, had only lone atoms in pure metals, with no halogen and only two on a lattice site. It added the interstitials' zero-point energies. For the deepest H's energy against the enthalpy of solution in the bulk, in 14 cases (H), rev-vdW-DF2 was off by a mean 0.11 eV (24% of their mean size), and by 21% in the changes between them, which met our mark. The first figure is 42% in RPBE, 52% in BEEF-vdW and 23% in r²SCAN+rVV10. For the face's state against the deepest, beside the enthalpy of segregation, in 15 cases (C, S, Si and H), rev-vdW-DF2 was off by a mean 0.29 eV (23% of their mean size), and by 56% in the changes between them, which missed our mark. The first figure is 25% in RPBE, 25% in BEEF-vdW and 30% in r²SCAN+rVV10. Those on a lattice site were off by 0.70 eV (50%) and 0.75 eV (79%), against measurements that we had marked beforehand as weak.", "For the barriers against measured ones, most of which are of diffusion in the bulk and were set beside the inner hop's, in 15 cases (C, H, N and O), rev-vdW-DF2 was off by a mean 0.24 eV (18% of their mean size), and by 34% in the changes between them, which missed our mark. The first figure is 17% in RPBE, 19% in BEEF-vdW and 19% in r²SCAN+rVV10.", "In random samples, the differences between a case's states and tops moved by a mean 0.01 eV (1% of their mean size) and at most 0.10 eV, in 174 cases, with two more k-points each way in rev-vdW-DF2. Lone atoms' formation energies then moved by a mean 0.01 eV (1% of their mean size) and at most 0.14 eV, in 171 cases. The Bader charges' grid wasn't tested.", "Our DFT code, a second code with its own datasets, differed on the energies between states and tops by a mean 0.02 eV (1% of their mean size) and at most 0.14 eV, in 122 cases, and in r²SCAN+rVV10 by a mean 0.02 eV (1% of their mean size) and at most 0.15 eV, in 122 cases. It didn't repeat the formation energies.", "On lattice sites, a larger slab moved those differences in rev-vdW-DF2 by a mean 0.11 eV (13% of their mean size) and at most 0.53 eV, in 18 cases, and the formation energies by a mean 0.09 eV (5% of their mean size) and at most 0.59 eV, in 20 cases.", "Between the atoms, a larger slab moved those differences in rev-vdW-DF2 by a mean 0.08 eV (4% of their mean size) and at most 0.37 eV, in 9 cases, and the formation energies by a mean 0.05 eV (4% of their mean size) and at most 0.20 eV, in 9 cases.", "With three times the starts, on the same potential, 1 of 119 states and 1 of 15 tops were new or over 0.05 eV lower."], "states": {"on the face": {"formation_energy_eV": {"from": "H2O less H2, in the gas", "rev-vdW-DF2": 0.4, "RPBE": 0.72, "BEEF-vdW": 0.53, "r²SCAN+rVV10": 0.43, "range": "0.32 eV, 62% of their mean size", "signs": "agree"}, "in_rev-vdW-DF2": {"depth_Å": -1.54, "height_over_the_clean_face's_outermost_atoms_Å": 1.38, "nearest_neighbours_Å": {"Ir": [1.94, 1.94]}, "bader_charge_e": -0.69, "largest_move_of_a_film_atom_Å": 0.13, "strain_energy_of_the_film_without_its_guests_on_the_structures_mesh_eV": 0.22, "wavenumbers_cm-1": "112 435 524", "it_and_its_neighbours_Å": "O 0.00 0.00 1.38; Ir 1.03 -1.03 0.10; Ir -1.03 1.03 0.10"}}, "shallow": {"formation_energy_eV": {"from": "H2O less H2, in the gas", "rev-vdW-DF2": 3.64, "RPBE": 4.08, "BEEF-vdW": 3.74, "r²SCAN+rVV10": 3.69, "range": "0.44 eV, 12% of their mean size", "signs": "agree"}, "energy_over_that_on_the_face_eV": {"rev-vdW-DF2": 3.25, "RPBE": 3.36, "BEEF-vdW": 3.2, "r²SCAN+rVV10": 3.27, "range": "0.16 eV, 5% of their mean size", "signs": "agree"}, "in_rev-vdW-DF2": {"depth_Å": 0.43, "height_over_the_clean_face's_outermost_atoms_Å": -0.47, "nearest_neighbours_Å": {"Ir": [2.04, 2.04, 2.04, 2.04]}, "bader_charge_e": -0.82, "largest_move_of_a_film_atom_Å": 0.66, "strain_energy_of_the_film_without_its_guests_on_the_structures_mesh_eV": 2.42, "wavenumbers_cm-1": "452 478 501", "it_and_its_neighbours_Å": "O 0.00 0.00 -0.47; Ir 1.05 1.05 -1.86; Ir -1.05 -1.04 -1.87; Ir 1.25 -1.31 0.48; Ir -1.30 1.27 0.47"}}, "deep": {"formation_energy_eV": {"from": "H2O less H2, in the gas", "rev-vdW-DF2": 4.51, "RPBE": 4.92, "BEEF-vdW": 4.61, "r²SCAN+rVV10": 4.52, "range": "0.41 eV, 9% of their mean size", "signs": "agree"}, "energy_over_that_on_the_face_eV": {"rev-vdW-DF2": 4.11, "RPBE": 4.21, "BEEF-vdW": 4.08, "r²SCAN+rVV10": 4.1, "range": "0.13 eV, 3% of their mean size", "signs": "agree"}, "in_rev-vdW-DF2": {"depth_Å": 2.48, "height_over_the_clean_face's_outermost_atoms_Å": -2.71, "nearest_neighbours_Å": {"Ir": [1.96, 1.96, 1.97, 1.97]}, "bader_charge_e": -0.85, "largest_move_of_a_film_atom_Å": 0.38, "strain_energy_of_the_film_without_its_guests_on_the_structures_mesh_eV": 2.38, "wavenumbers_cm-1": "598 631 635", "it_and_its_neighbours_Å": "O 0.00 0.00 -2.71; Ir 1.11 -1.11 -3.88; Ir -1.11 1.11 -3.88; Ir -1.11 -1.11 -1.51; Ir 1.11 1.11 -1.51"}}}, "barriers": {"rates": "By transition-state theory for one atom, at kT/h over the highest in free energy of the top and the two states, with no tunnelling or count of equivalent paths. Only that atom vibrates, harmonically and as in rev-vdW-DF2, with modes under 50 cm⁻¹ raised to that. At a top it has the two modes across its own motion.", "°C": [200, 300, 400], "from the face to the shallow state": {"route": "PET-MAD's route has 1 saddle.", "inward": {"barrier_eV": {"rev-vdW-DF2": 3.41, "RPBE": 3.42, "BEEF-vdW": 3.27, "r²SCAN+rVV10": 3.41, "range": "0.15 eV, 4% of their mean size"}, "rev-vdW-DF2_zero_point_change_to_the_top_eV": -0.01, "rev-vdW-DF2_prefactor_at_300_°C_per_s": "3.0e+12", "log10_rate_constant_per_s": {"rev-vdW-DF2": [-23.8, -17.4, -13.0], "RPBE": [-23.9, -17.5, -13.1], "BEEF-vdW": [-22.3, -16.2, -11.9], "r²SCAN+rVV10": [-23.8, -17.4, -13.0], "range": [1.6, 1.3, 1.2]}}, "outward": {"barrier_eV": {"rev-vdW-DF2": 0.16, "RPBE": 0.06, "BEEF-vdW": 0.07, "r²SCAN+rVV10": 0.14, "range": "0.10 eV, 93% of their mean size"}, "rev-vdW-DF2_zero_point_change_to_the_top_eV": -0.03, "rev-vdW-DF2_prefactor_at_300_°C_per_s": "8.4e+12", "log10_rate_constant_per_s": {"rev-vdW-DF2": [11.5, 11.7, 12.0], "RPBE": [12.6, 12.7, 12.8], "BEEF-vdW": [12.5, 12.6, 12.7], "r²SCAN+rVV10": [11.7, 11.9, 12.1], "range": [1.1, 1.0, 0.8]}}, "top_in_rev-vdW-DF2": {"depth_Å": -0.15, "height_over_the_clean_face's_outermost_atoms_Å": -0.08, "nearest_neighbours_Å": {"Ir": [1.99, 2.0, 2.1, 2.4]}, "bader_charge_e": -0.83, "largest_move_of_a_film_atom_Å": 0.79, "strain_energy_of_the_film_without_its_guests_on_the_structures_mesh_eV": 2.72, "wavenumbers_cm-1": "439 505", "it_and_its_neighbours_Å": "O 0.00 0.00 -0.08; Ir 0.87 -1.69 0.51; Ir -1.69 0.90 0.47; Ir 0.86 0.89 -1.77; Ir -1.15 -1.11 -1.87"}, "minima_on_its_two_sides_in_rev-vdW-DF2": {"outer": {"is": "on the face", "depth_Å": -1.54, "eV_against_the_top_on_the_structures_mesh": -3.41}, "inner": {"is": "shallow", "depth_Å": 0.42, "eV_against_the_top_on_the_structures_mesh": -0.16}}}, "from the shallow state to the deep state": {"route": "PET-MAD's route has 5 saddles, of which DFT tried the highest 3. DFT tried the tops of 3 routes.", "inward": {"no_single_barrier_or_rate": "In rev-vdW-DF2 on the structures' mesh, the route passes a minimum 2.99 eV under this state, at a depth of -1.6 Å, from which it has to climb 4.93 eV. That minimum would hold the atom, and the top's height wouldn't give the time that this way takes.", "top_over_this_state_eV": {"rev-vdW-DF2": 1.91, "RPBE": 1.55, "BEEF-vdW": 1.7, "r²SCAN+rVV10": 1.84, "range": "0.36 eV, 21% of their mean size"}}, "outward": {"no_single_barrier_or_rate": "In rev-vdW-DF2 on the structures' mesh, the route passes a minimum 3.91 eV under this state, at a depth of -1.6 Å, from which it has to climb 3.16 eV. That minimum would hold the atom, and the top's height wouldn't give the time that this way takes.", "top_over_this_state_eV": {"rev-vdW-DF2": 1.04, "RPBE": 0.7, "BEEF-vdW": 0.83, "r²SCAN+rVV10": 1.01, "range": "0.34 eV, 38% of their mean size"}}, "top_in_rev-vdW-DF2": {"depth_Å": 0.85, "height_over_the_clean_face's_outermost_atoms_Å": -1.16, "nearest_neighbours_Å": {"Ir": [1.98, 2.11, 2.12]}, "bader_charge_e": -0.79, "largest_move_of_a_film_atom_Å": 2.12, "strain_energy_of_the_film_without_its_guests_on_the_structures_mesh_eV": 3.68, "wavenumbers_cm-1": "389 521", "it_and_its_neighbours_Å": "O 0.00 0.00 -1.16; Ir 1.44 -0.51 0.10; Ir -1.77 -0.27 -0.05; Ir 1.28 1.52 -1.88"}, "minima_on_its_two_sides_in_rev-vdW-DF2": {"outer": {"is": "with one of the film's atoms moved by over 1.5 Å", "depth_Å": -1.59, "eV_against_the_top_on_the_structures_mesh": -2.24}, "inner": {"is": "with one of the film's atoms moved by over 1.5 Å", "depth_Å": 1.28, "eV_against_the_top_on_the_structures_mesh": -0.12}}}}, "run_times": ["rev-vdW-DF2 single points on a crystal at several volumes in VASP (1 atoms): 359 s on 16 vCPUs (AMD EPYC).", "RPBE single points on a crystal at several volumes in VASP (1 atoms): 35 s on 16 vCPUs (AMD EPYC).", "BEEF-vdW single points on a crystal at several volumes in VASP (1 atoms): 226 s on 16 vCPUs (Intel Xeon).", "r²SCAN+rVV10 single points on a crystal at several volumes in VASP (1 atoms): 80 s on 16 vCPUs (AMD EPYC).", "a search with the learned potential PET-MAD, 6 runs (48 to 49 atoms): 14 to 6,817 s each on 16 vCPUs (AMD EPYC, Intel Xeon).", "rev-vdW-DF2 relaxation of a slab in VASP, with the learned potential PET-MAD choosing the steps, 11 runs (48 to 49 atoms): 438 to 938 s each on 16 vCPUs (AMD EPYC, Intel Xeon).", "rev-vdW-DF2 single point on a slab in VASP, with Bader's charges by critic2, 6 runs (48 to 49 atoms): 334 to 439 s each on 16 vCPUs (AMD EPYC, Intel Xeon).", "RPBE, BEEF-vdW and r²SCAN+rVV10 single points on a slab in VASP, 6 runs (48 to 49 atoms): 1,669 to 3,781 s each on 16 vCPUs (AMD EPYC, Intel Xeon).", "rev-vdW-DF2 test for spin in VASP (48 atoms): 1,022 s on 16 vCPUs (AMD EPYC).", "rev-vdW-DF2 test for spin, force constants of a guest, and single point without it in VASP, 5 runs (49 atoms): 1,122 to 2,403 s each on 16 vCPUs (AMD EPYC, Intel Xeon).", "rev-vdW-DF2 search for a saddle in VASP, with the learned potential PET-MAD choosing the steps, 9 runs (49 atoms): 747 to 2,156 s each on 16 vCPUs (AMD EPYC, Intel Xeon).", "rev-vdW-DF2 relaxations from a saddle's two sides in VASP, with the learned potential PET-MAD choosing the steps, 3 runs (49 atoms): 1,431 to 6,746 s each on 16 vCPUs (AMD EPYC, Intel Xeon).", "rev-vdW-DF2 band between two minima in VASP, with the learned potential PET-MAD choosing the steps, 3 runs (49 atoms): 3,303 to 14,075 s each on 32 vCPUs (AMD EPYC, Intel Xeon).", "rev-vdW-DF2 relaxation of a molecule, and its single points in four functionals, in VASP, 2 runs (2 to 3 atoms): 132 to 209 s each on 16 vCPUs (AMD EPYC)."]}